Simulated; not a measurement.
{"formula": "La6CuAg5", "space_group": "Cmmm", "property": "optical response and colour of a metal", "method": {"name": "r²SCAN", "program": "dft", "known_error": "In our tests on 21 metals, its reflectance near 633 nm missed the measured one by 4 percentage points in the median, but by 19 to 28 in copper, TiN and AuAl₂, and in an earlier test by 38 in VN."}, "notes": ["The spectrum is that of independent particles, without local fields or spin–orbit coupling. The free electrons' damping isn't calculated, but taken as 0.1 eV. The transitions between bands are smeared by 0.1 eV, and their lifetimes, which would smooth peaks and dips, are left out.", "A reflectance is a flat surface's at normal incidence, and the colour is that of its mirror reflection in daylight. They and ε are means over polarisations. The film is free-standing and has that mean ε, and the sunlight is AM1.5G. The sphere is far smaller than the wavelength, and a value for a range is a mean over photon energy. The dip is the lowest clear local minimum from 390 to 750 nm, and its place is only rough.", "r²SCAN puts the filled d bands of Ag too high, so any transitions from them begin too low, in a true metal by some tenths of an eV. r²SCAN misplaces the f levels of La, so the transitions from or to them are unreliable.", "The lowest plasmon is taken as the first energy at which ε₁ rises through zero with an ε₂ under 2, or under 5 if that zero is sharp. The strongest peak of energy loss can lie far higher. Over 8 eV ε₁ often grazes zero, so the plasmon can be many eV wide, and another zero could have counted. Its energy hasn't been tested against measurement."], "values": {"unscreened_plasma_energy_of_free_electrons_eV": 4.44, "least_unscreened_plasma_energy_over_polarisations_eV": 4.28, "polarisation_of_plasmon_and_onset": "none, as they are those of the mean ε", "lowest_plasmon_eV": 10.65, "interband_onset_eV": null, "reflectance_percent": {"450 nm": 47, "550 nm": 52, "633 nm": 52, "650 nm": 53}, "permittivity_at_633_nm": {"ε1": -3.2, "ε2": 12}, "dip_in_reflectance": {"wavelength_nm": 580, "reflectance_percent": 49}, "interband_ε2": {"0.5 eV": 37, "0.75 eV": 28, "1 eV": 21, "1.25 eV": 18, "1.5 eV": 15, "2 eV": 12, "3 eV": 7.0, "5 eV": 4.8}, "plasmonic_quality_−ε1/ε2_at_633_nm": 0.26, "colour_CIELAB": {"L*": 77, "a*": -6, "b*": 5, "C*": 7}, "sunlight_absorbed_by_an_opaque_piece_percent": 41, "daylight_through_a_10_nm_film_percent": 33, "width_of_hyperbolic_range_eV": 0.0, "absorption_of_a_small_sphere_in_water_um2_per_um3": {"400 to 700 nm": 27, "700 to 1350 nm": 7.6}, "mean_interband_ε2_from_800_to_2500_nm": 23}, "structure": {"cell": {"a": 5.351, "b": 16.078, "c": 7.582}, "sites": [["La", "4k", 0, 0, 0.2395], ["La", "8n", 0, 0.3383, 0.2466], ["Cu", "2b", 0.5, 0, 0], ["Ag", "2c", 0.5, 0, 0.5], ["Ag", "4i", 0, 0.1721, 0], ["Ag", "4j", 0, 0.1695, 0.5]], "relaxed_in": "r²SCAN", "starting_structure": "a calculated one from the Alexandria database"}, "ground_state": {"method": "r²SCAN", "program": "dft", "energy_above_hull_meV_per_atom": 21, "magnetic_order": "none"}, "notes_on_the_results": {"notes": ["The free electrons' plasma energy is 4.44 eV (4.6 along a, 4.4 along b and 4.3 along c). The mean ε₁ first rises through zero at 3.64 eV, but with an ε₂ of 6.2 that is too damped to count as a plasmon. The lowest zero that is sharp, or has little loss, is the plasmon at 10.65 eV.", "Up to 8 eV, the mean ε₂ of the transitions between bands has local peaks of 7.7 at 4.1 eV and 7.4 at 5.5 eV. It is already over 1 at 0.3 eV, the lowest energy that is looked at, so no onset is given. A clear window, in which it stays under 1 just above the plasmon, is looked for only where the plasmon lies under 5 eV.", "Between 0.5 and 5 eV, a small sphere of it in water absorbs with its most prominent peak at 4.72 eV, where its cross-section for each volume is 75 μm² per μm³ and ε is −0.88 + 5.2i. The sphere's plasmon needs ε₁ near −3.5 and a small ε₂.", "From 3.60 eV to 3.67 eV, ε₁ is negative for one polarisation and positive for another, and that is the widest of several such stretches. But to count as hyperbolic it has to be larger in size than ε₂ in both, and no such range is 0.05 eV wide. Within that stretch it comes nearest at 3.64 eV, where ε is 0.06 + 6.3i along a, 0.22 + 6.2i along b and −0.22 + 6.1i along c."]}, "run_times": {"this_property": ["r²SCAN single point with independent-particle optics (12 atoms, 192 k-points, 96-point k-mesh for the optics, 254 bands, k·p interpolation between the k-points): 3.2 min on 4 vCPUs (AMD EPYC)."]}}